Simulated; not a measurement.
{"formula": "Co2NpBr8", "space_group": "C2/m", "property": "magnetic ordering temperature, exchange couplings and magnons", "method": {"name": "r²SCAN+U+rVV10 (U = 2.3 eV on Co) fit to collinear orders' energies, with a classical Monte Carlo", "program": "The DFT code and UppASD 6.0.2", "known_error": "On oxides and fluorides with a U it was mostly too low, and came within a quarter of the measured ordering temperature for 7 of 9 in our first test but only 1 of 11 in a second, where it gave 0.1 to 2 times the measured one, and it was far too high for a ferromagnetic iodide."}, "notes": ["These values belong to the calculated collinear order, which may well not be the real one, and another order would have others.", "The couplings are from the energies of collinear orders, with the relaxed crystal held. 19 runs were made, in cells of up to 22 atoms. The k-meshes have 18 to 30 points.", "The Curie–Weiss temperature is much rougher than an ordering temperature, and can have the wrong sign where couplings compete.", "With the same couplings, quantum spins S would have mean-field and Curie–Weiss temperatures (S + 1)/S times as large as these classical ones.", "With a U the couplings and magnons may still be too strong. Classical spins order too low, which can hide that in the temperature.", "The remaining notes are on the crystal's structure and ground state.", "A partly filled 5f shell has several states in r²SCAN, and a calculation can end in one that is up to 0.1 eV per atom above the lowest, with another gap and another ranking of the magnetic orders.", "The ground state's moments on neptunium are the spins alone, without the orbital moments that spin–orbit coupling brings. The real moments on neptunium, and their order, may be quite different, or they may vanish.", "r²SCAN puts the filled 5f levels of neptunium too high and the empty ones too low, so the real gap may be much wider than r²SCAN's, as it was by 1.5 to 2 eV in our tests of three dioxides.", "r²SCAN+U+rVV10 can choose the wrong magnetic order, or give one to a crystal that really has none."], "caution": "Some of these results are doubtful; see the notes after them.", "structure": {"cell": {"a": 13.621, "b": 7.82, "c": 6.473, "beta": 93.25}, "sites": [["Co", "4i", 0.178, 0, 0.621], ["Np", "2a", 0, 0, 0], ["Br", "4i", 0.1756, 0, 0.2421], ["Br", "4i", 0.3424, 0, 0.7295], ["Br", "8j", 0.0829, 0.2422, 0.7491]], "relaxed_in": "r²SCAN+U+rVV10 (U = 2.3 eV on Co)", "starting_structure": "a calculated one from the Alexandria database"}, "values": {"curie_temperature_K": null}, "ground_state": {"method": "r²SCAN+U+rVV10", "program": "dft", "energy_above_hull_meV_per_atom": 88, "magnetic_order": "ferrimagnetic"}, "notes_on_the_results": {"notes": ["Because of the f moments of Np, none of the figures below is given as a value.", "They are fitted to E = −Σ J e·e over pairs of unit vectors, so a positive J favours parallel spins. There are 10 couplings, out to 7.3 Å, which take in those of longer bonds. Of the couplings, 2 are too small to tell from none, and taken as none. The fit misses the energies by 0.20 meV per spin, where those energies span 47 meV per spin. The spins are Co 3.0 and Np 3.0 μB, by the orders' net moments. Spin–orbit coupling is left out, and the functional describes the f moments of Np badly, so what follows may be far from the truth. One of the orders lies 2.9 meV per spin below the calculated order.", "The chief couplings in meV, each with the first atom's number of such neighbours and how their spins lie: Co–Np +8.1 (1 at 3.55 Å, half opposed), +10.6 (1 at 4.58 Å, half opposed), +3.7 (2 at 6.27 Å, half opposed), +3.8 (2 at 7.26 Å, half opposed); Co–Co −7.6 (2 at 4.68 Å, half opposed), +0.7 (1 at 5.01 Å, opposed), −8.1 (2 at 6.47 Å, opposed), −8.5 (2 at 6.49 Å, half opposed).", "All of one atom's couplings add up to: Co +15.5, Np 0.00 meV. In such a sum each counts as positive where it favours this order. In the model, parallel spins lie 1.5 meV per spin below this order, with the structure held.", "Cooled in UppASD, the model ends in a spiral or canted state, 13 meV per spin below this order. That gain is 71.1% of the cooled state's energy. In that state the Co–Np pairs at 4.58 Å that are opposed in this order have a mean cosine of +0.99, and the Co–Co pairs at 6.49 Å that are parallel in this order have a mean cosine of −1.00.", "In a classical Monte Carlo (UppASD) the cooled state orders at 79 K, against 136 K in mean field. That state isn't the collinear order that was calculated. The Curie–Weiss temperature is +52 K for these classical spins. In a ferrimagnet the Curie–Weiss temperature describes only the susceptibility far above the transition, and says little about the transition itself.", "The remaining notes are on the crystal's structure and ground state.", "The crystal's relaxation moved far from the starting structure."]}, "run_times": {"this_property": ["r²SCAN+U+rVV10 single point, 23 runs (spin-polarised): from 86 s (11 atoms, 30 k-points) to 14 min (22 atoms, 18 k-points) on 16 vCPUs (Intel Xeon), summing to 2.1 h.", "r²SCAN+U+rVV10 single point, 3 runs (11 atoms, 30 k-points, spin-polarised): 2.4 to 13 min each on 4 vCPUs (Intel Xeon), summing to 19 min.", "r²SCAN+U+rVV10 single point, with its SCF unconverged (22 atoms, 18 k-points, spin-polarised): 4.8 min on 16 vCPUs (Intel Xeon).", "UppASD, classical Heisenberg Monte Carlo temperature scan with the model's ground state (6 spins and 38 couplings per cell, supercells of some thousands of spins): 25 s on 16 vCPUs (Intel Xeon).", "Together these used 36 vCPU-hours."]}}